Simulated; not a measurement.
{"formula": "SrAlO(BO3)", "space_group": "Pccn", "property": "Seebeck coefficient against doping and temperature", "of": {"carriers": "electrons"}, "method": {"name": "Boltzmann equation at a constant relaxation time, on HSE06's bands with spin–orbit coupling, as our own script fitted them to its levels and r²SCAN's", "program": "The DFT code and BoltzTraP2 26.3.1", "known_error": "In our only tests with gaps over 1 eV in r²SCAN, on three oxides and TiCoSb, whose gaps reach 2.2 eV, it fell short of all 14 measured coefficients, typically by a third. Our checks add no k-points between the lines that a note describes, so a value can occasionally be off by several times what they show, above all where many bands cross near an edge, as in a supercell."}, "notes": ["Each mass is that of one parabolic band with as many electrons and the same conductivity or Seebeck coefficient.", "The values without an axis are for grains of all orientations side by side.", "While one sign of carrier conducts, the coefficient depends on how the relaxation time changes with energy, and not on its length. The second set of values has scattering in proportion to the density of states, which in doped crystals missed measurements by more, nearly always falling short, and sometimes had the wrong sign.", "The highest power factor is sought among the dopings of 10¹⁷ to 10²¹ per cm³ that give the coefficient the carriers' own sign, and leave the Fermi level within 0.5 eV of the gap.", "Doping only moves the Fermi level in the static crystal's bands, which is crude at 10²¹ per cm³. Phonon drag and polarons are left out, and whether the crystal can be so doped or so heated isn't calculated.", "The remaining notes are on the crystal's structure and ground state.", "The gap in r²SCAN is typically 20 to 30% too narrow, by our tests."], "caution": "Some of these results are doubtful; see the notes after them.", "structure": {"cell": {"a": 8.894, "b": 14.256, "c": 5.799}, "sites": [["Sr", "8e", 0.081, 0.1508, 0.2102], ["Al", "8e", 0.2091, 0.5712, 0.6282], ["B", "8e", 0.0977, 0.0873, 0.7136], ["O", "8e", 0.0262, 0.5384, 0.7188], ["O", "8e", 0.1164, 0.1801, 0.7629], ["O", "8e", 0.1965, 0.6244, 0.3571], ["O", "8e", 0.2093, 0.0429, 0.5856]], "relaxed_in": "r²SCAN", "starting_structure": "a calculated one from the Materials Project"}, "values": {"net_doping_per_cm3": [1e+18, 1e+19, 1e+20, 1e+21], "seebeck_coefficient_microvolt_per_K": {"300 K": [-405, -214, -70, null], "600 K": [-496, -300, -126, null], "900 K": [-550, -353, -168, null]}, "seebeck_coefficient_with_scattering_by_density_of_states_microvolt_per_K": {"300 K": [-360, -173, -45, null], "600 K": [-448, -254, -89, null], "900 K": [-500, -304, -124, null]}, "seebeck_coefficient_by_axis_microvolt_per_K": {"a": {"300 K": [-404, -214, -69, null], "600 K": [-494, -299, -124, null], "900 K": [-547, -350, -166, null]}, "b": {"300 K": [-406, -215, -70, null], "600 K": [-497, -301, -128, null], "900 K": [-550, -353, -168, null]}, "c": {"300 K": [-406, -215, -70, null], "600 K": [-496, -301, -127, null], "900 K": [-551, -354, -170, null]}}, "conductivity_over_relaxation_time_1e18_per_ohm_m_s": {"300 K": [0.056, 0.55, 5.3, null], "600 K": [0.054, 0.54, 5.3, null], "900 K": [0.053, 0.53, 5.2, null]}, "conductivity_over_relaxation_time_by_axis_1e18_per_ohm_m_s": {"a": {"300 K": [0.052, 0.51, 4.9, null], "600 K": [0.05, 0.5, 4.8, null], "900 K": [0.048, 0.48, 4.6, null]}, "b": {"300 K": [0.047, 0.47, 4.6, null], "600 K": [0.046, 0.46, 4.5, null], "900 K": [0.045, 0.45, 4.4, null]}, "c": {"300 K": [0.068, 0.68, 6.6, null], "600 K": [0.067, 0.67, 6.5, null], "900 K": [0.065, 0.65, 6.4, null]}}, "fermi_level_above_the_conduction_band_bottom_eV": {"300 K": [-0.06, 0.01, 0.15, null], "600 K": [-0.17, -0.04, 0.13, null], "900 K": [-0.3, -0.12, 0.11, null]}, "conductivity_mass_in_electron_masses": {"300 K": [0.51, 0.51, 0.53, null], "600 K": [0.52, 0.52, 0.53, null], "900 K": [0.53, 0.53, 0.55, null]}, "seebeck_mass_in_electron_masses": {"300 K": [0.5, 0.5, 0.51, null], "600 K": [0.51, 0.51, 0.52, null], "900 K": [0.52, 0.52, 0.52, null]}, "highest_power_factor_over_relaxation_time_1e10_W_per_m_K2_s": {"300 K": 3.0, "600 K": 8.4, "900 K": 15}, "doping_at_that_power_factor_per_cm3": {"300 K": 3e+19, "600 K": 9e+19, "900 K": 2e+20}, "seebeck_coefficient_at_that_power_factor_microvolt_per_K": {"300 K": -131, "600 K": -131, "900 K": -136}, "gap_of_these_bands_eV": 6.04}, "ground_state": {"method": "r²SCAN", "program": "dft", "energy_above_hull_meV_per_atom": 70, "magnetic_order": "none"}, "notes_on_the_results": {"notes": ["The bands are r²SCAN's, corrected by a fit to HSE06's own levels at 34 k-points. Near the edges the fit misses a point that is left out of it by about 2 meV, on average.", "The bands have a gap of 6.04 eV.", "The sums count the calculated bands' states within 1.2 eV of the band edges, with BoltzTraP2's limit on the Fermi function's argument (fd._FD_XMAX) set to 60. For the second set, our script finds the mean squared velocity at each energy in bins of 0.005 meV, on up to eight randomly shifted k-meshes.", "BoltzTraP2 interpolated the bands from 396 k-points that symmetry leaves distinct, and misses further points near the edges by about 1 meV. The crystal's lattice planes lie up to 14.3 Å apart, so each k-point near a band edge was put on a line of 16 across the zone, at right angles to those planes. As a check, the sums were repeated with lines of half as many, and with a Fourier series that is smoother from one line to the next, each time with other random shifts. That changes the given tables of Seebeck coefficients and conductivities by 2% or less, with a coefficient's size taken as at least 86 μV/K and at most 500.", "A null Seebeck coefficient at one doping is where the Fermi level would lie over 0.5 eV beyond the gap, which wasn't calculated.", "The remaining notes are on the crystal's structure and ground state.", "The crystal's relaxation moved far from the starting structure.", "Another structure of this formula, one from OQMD in space group Pccn too but with its atoms arranged differently, lies 69 meV per atom below the crystal."]}, "run_times": {"this_property": ["r²SCAN+SOC single point with band energies, 5 runs (56 atoms, 12 k-points): from 56 s (bands at 4 k-points) to 4.4 min (bands at 38 k-points) on 16 vCPUs (Intel Xeon), summing to 13 min.", "Gaussian-process model of a hybrid's correction to the bands, 3 runs: 1 s each on 4 vCPUs (Intel Xeon), summing to 3 s.", "HSE06+SOC single point with band energies, 5 runs (56 atoms, 6 k-points, bands at 6 k-points, light settings): 5.1 to 7.8 min each on 32 vCPUs (Intel Xeon), summing to 33 min.", "r²SCAN+SOC single point with band energies, 6 runs (56 atoms, 12 k-points): from 2.3 min (bands at 49 k-points) to 7.8 min (bands at 50 k-points) on 16 vCPUs (Intel Xeon), summing to 27 min.", "BoltzTraP2, band interpolation and Boltzmann transport, 3 runs (56 atoms, 34 bands): from 20 s (214 irreducible k-points) to 25 s (396 irreducible k-points) on 4 vCPUs (AMD EPYC), summing to 68 s.", "Together these used 28 vCPU-hours."]}}